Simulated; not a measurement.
{"formula": "AgPtGaO4", "space_group": "Imma", "property": "effective masses", "method": {"name": "r²SCAN without spin–orbit coupling or phonons, as the bare bands' conductivity masses, averaged over each edge's carriers at 300 K", "program": "The DFT code and BoltzTraP2 26.3.1"}, "notes": ["A carrier's mass is the harmonic mean over directions.", "The distance to the next band is the least at one k-point, among the states within 0.1 eV of the edge.", "Spin–orbit coupling on its heavy atoms can change the masses markedly.", "Coordinates of k are in the reciprocal axes of the conventional cell.", "The remaining notes are on the crystal's structure and ground state.", "r²SCAN puts Cu's and Ag's filled d levels too high, so such a compound's gap is typically 0.8 to 1.5 eV too narrow, and can close."], "caution": "Some of these results are doubtful; see the notes after them.", "structure": {"cell": {"a": 6.01, "b": 6.388, "c": 8.816}, "sites": [["Ag", "4e", 0, 0.25, 0.6455], ["Pt", "4a", 0, 0, 0], ["Ga", "4c", 0.25, 0.25, 0.25], ["O", "8h", 0, 0.0474, 0.2292], ["O", "8i", 0.2114, 0.25, 0.0204]], "relaxed_in": "r²SCAN", "starting_structure": "a calculated one from the Alexandria database"}, "values": {"electron_mass_mₑ": 0.56, "electron_masses_by_direction_mₑ": {"along c": 0.47, "along a": 0.5, "along b": 0.8}, "electron_density_of_states_mass_mₑ": 0.56, "effective_density_of_conduction_states_at_300_K_per_cm3": 1e+19, "conduction_bottom_at": "zone-boundary point k = (0, 0, 1)", "distance_to_the_next_conduction_band_eV": 0.5, "hole_mass_mₑ": 2.8, "hole_masses_by_direction_mₑ": {"along b": 2.2, "along a": 2.6, "along c": 4.1}, "hole_density_of_states_mass_mₑ": 4.5, "effective_density_of_valence_states_at_300_K_per_cm3": 2.4e+20, "valence_top_at": "near k = (0, 0.33, 0)", "distance_to_the_next_valence_band_eV": 0.17}, "ground_state": {"method": "r²SCAN", "program": "dft", "energy_above_hull_meV_per_atom": 46, "magnetic_order": "none"}, "notes_on_the_results": {"notes": ["The gap of these bands, 1.07 eV, is well under HSE06's with spin–orbit coupling, 2.23, so their edges may be other states than the real ones, or have other shapes."], "on_the_method": {"known_error": "These bands' gap is far from HSE06's, which our tests don't cover, and a light band's mass can then be off by a factor of two or more."}}, "run_times": {"this_property": ["r²SCAN single point with band energies, 3 runs (14 atoms, 4×4×4 k-mesh): from 7 s (bands at 1 k-point) to 16 s (bands at 58 k-points) on 4 vCPUs (AMD EPYC), summing to 35 s.", "r²SCAN single point with band energies, 4 runs (14 atoms, 4×4×4 k-mesh): from 10 s (bands at 286 k-points) to 18 s (bands at 320 k-points) on 16 vCPUs (AMD EPYC), summing to 50 s.", "BoltzTraP2, band interpolation and Boltzmann transport (14 atoms, 6 bands, 594 irreducible k-points): 23 s on 4 vCPUs (Intel Xeon).", "Together these used 17 vCPU-minutes."]}}